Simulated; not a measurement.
{"formula": "La3PtGa5O14", "space_group": "P321", "property": "Pockels effect", "method": {"name": "r²SCAN perturbation theory for χ⁽²⁾, the Raman tensors, the Born charges and the vibrations at Γ, in a clamped cell at 0 K and at low optical frequency", "program": "The DFT code, with our own scripts for combining those by Veithen, Gonze and Ghosez's formula", "known_error": "In our tests of χ⁽²⁾, from which the electrons' part follows, on 17 crystals with gaps over 1.5 eV in r²SCAN, a main entry was typically 15% from the one measured with infrared light and at worst 3 times it, in NaNO₂, and small entries were far rougher."}, "notes": ["The electrons' response keeps r²SCAN's own gap, which is about 2.9 eV on its k-mesh, though a mesh can miss the band edges. The electrons' part of r doesn't rest on the vibrations, and is given for its own best directions.", "The values leave out spin–orbit coupling.", "The remaining notes are on the crystal's structure and ground state.", "In our tests on compounds of Rh, Ir, Pd, Pt or Au with oxygen or a halogen, the gap in r²SCAN was typically 30 to 50% narrower than HSE06's, which may itself be too wide.", "With spin–orbit coupling a gap in r²SCAN is usually too narrow, so it needn't be nearer the real one than the gap without."], "values": {"largest_r_pm_per_V": null, "largest_n3r_pm_per_V": null, "largest_n3r_over_the_permittivity_along_the_field_pm_per_V": null, "largest_electrons_part_pm_per_V": 0.69, "refractive_indices_for_light_polarised": {"across c": 2.006, "along c": 2.058}}, "structure": {"cell": {"a": 8.234, "c": 5.187}, "sites": [["La", "3e", 0.422, 0, 0], ["Pt", "1a", 0, 0, 0], ["Ga", "2d", "1/3", "2/3", 0.4696], ["Ga", "3f", 0.7567, 0, 0.5], ["O", "2d", "1/3", "2/3", 0.8179], ["O", "6g", 0.0833, 0.2217, 0.7605], ["O", "6g", 0.1472, 0.6893, 0.3044]], "relaxed_in": "r²SCAN", "starting_structure": "a guess, made by putting other elements into another crystal's structure, and relaxing or resizing it with learned potentials"}, "ground_state": {"method": "r²SCAN", "program": "dft", "energy_above_hull_meV_per_atom": 0, "magnetic_order": "none"}, "notes_on_the_results": {"notes": ["No r is given. A polar vibration, at 14i cm⁻¹, is too near zero to tell whether the crystal would distort, since for such a vibration a real frequency under 27 cm⁻¹ can't be told from an imaginary one. That vibration's kinetic energy is 64% O and 27% La."]}, "run_times": {"this_property": ["r²SCAN DFPT Raman tensors and χ⁽²⁾ with their ground state (23 atoms, 45 k-points, further k-points of its own for the field's response): 97 s on 16 vCPUs (AMD EPYC).", "r²SCAN DFPT Γ-point phonons, permittivity and Born charges with their ground state (23 atoms, 72 k-points, further k-points of its own for the field's response): 89 s on 16 vCPUs (AMD EPYC).", "Together these used 50 vCPU-minutes."]}}